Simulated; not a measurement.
{"what": "The passage of one Ni atom through monolayer 1T-PtSe₂ with one Se vacancy in the upper face.", "series": ["Metals through monolayer 1T-PtSe₂ with one Se vacancy in the upper face (the metal changes)", "Ni through openings in monolayer 1T-PtSe₂ (the opening changes)", "Ni through sheets with one chalcogen vacancy in the upper face (the sheet changes)"], "method": "Plane-wave PAW DFT in our DFT code, with a smooth cutoff about 570 eV, Gaussian smearing of 0.01 eV, a dipole correction and a search for lower electronic states at each minimum and top. Structures, and every value that names no other method, are from r²SCAN+rVV10 on Γ alone, at its own lattice constant. The values of HSE06+rVV10, rev-vdW-DF2, RPBE are single points at those structures, and not their own minima or saddles. HSE06's rVV10 has our DFT code's own fitted damping. RPBE has no dispersion. Each value under energies includes the change that r²SCAN+rVV10 gave on a Γ-centred 3×3 k-mesh. The periodic cell is neutral, with one guest, and the sheet free-standing, with no substrate, metal film or field. Energies are static, with no zero-point or thermal terms, and with collinear spin and no spin–orbit coupling.", "search": "The learned potential PET-MAD-S 1.6 proposed the structures: it dropped the atom on up to ten spots of each face (or of one, where they're alike) and put it at 16 random places in the sheet, all within 2.7 Å of the defect's middle, and relaxed 1 way through, of which 1 had its minima relaxed in DFT. The minima and tops given here were then relaxed in r²SCAN+rVV10, with every atom free and the cell fixed, the tops by a climbing elastic band. The atom was also dropped into the widest channel in r²SCAN+rVV10 itself. The path is the lowest over all those hops, which may be joined through copies by symmetry. Hops that looked far lower than the highest weren't climbed. No path was tried on which the atom stays behind in place of one of the sheet's, so a lower route may exist.", "lab_check": "The barriers are unchecked, as we found no measured one for a metal's passage through a known opening. Against related measurements, mostly on supported sheets or bulk crystals, r²SCAN+rVV10 missed two of our marks. Taking a top under the free atom's energy plus 0.3 eV as passable, it gave 4 of 5 reported outcomes (3 of them inferred with DFT's help), but not the only one that was blocked, Au at bilayer silica. For K on graphene it gave a binding 46% (0.46 eV) stronger, and a height just over 7% lower, than those on graphite, against marks of 25% and 7%. It met our marks on 6 bond lengths in graphene's holes (1.2% off on average; 4 are EXAFS fits of N-doped carbon powders) and on adatoms' sites and magnetism (5 of 6 right, but not Co's site).", "known_errors": "The search can miss a lower path or minimum. A second one, with other random starts and twice the effort, moved 5 of 58 random cases' barriers by over 0.1 eV: one down by 0.4 eV (53%), and four up by 8 to 14%. Another learned potential led DFT to a barrier over 0.1 eV lower in 2 of 27 (by 4 to 5%), and to such a deeper minimum in 1 of 28 (by 7% of its binding). Cells about twice as large moved 10 barriers by 0.05 eV on average (1.5% of their mean, but 45% of the smallest), and their binding energies by up to 7%, though the cases that depend most on the k-mesh weren't among them. In 4 cases VASP, on the same structures, differed by up to 0.02 eV in the barrier (at most 8%) and up to 0.13 eV in the binding energy (29% of that one).", "definitions": "A minimum counts if the guest has pulled none of the sheet's atoms from its place and lies within 3.5 Å of the defect's axis, or else only where no other was found. A landing is the lowest such one that an atom dropped from that side relaxed into, which can lie within the sheet, or at which the proposed paths stopped at over 1.8 Å from the middle on that side, if the way from there has the same top. A barrier is the path's top over that landing, so it leaves out the energy to get away again afterwards. The binding energy is the free atom's and the empty sheet's, less that of the deepest minimum that counts, which needn't lie on the path. A height is over the sheet's middle plane, as that lies about the atom. The solid metal is fcc Ni.", "empty_sheet": {"cell": "Pt16Se31", "unstrained_lattice_constant_A": 3.684, "faces_are_alike": false, "widest_straight_channel_radius_to_the_nuclei_A": 2.09, "cell_moment_muB": {"r²SCAN+rVV10": 0.0, "HSE06+rVV10": 0.0, "rev-vdW-DF2": 0.0, "RPBE": 0.0}, "highest_filled_and_lowest_empty_level_from_the_upper_vacuum_eV": {"r²SCAN+rVV10": [-5.75, -4.65], "HSE06+rVV10": [-5.93, -4.52]}, "about": "This is the lowest form that was found from starts near the plain cut. One whose atoms have hopped to other sites could be lower.", "largest_move_as_the_opening_relaxed_A": 0.09}, "free_atom_moment_muB": {"r²SCAN+rVV10": 2.0, "HSE06+rVV10": 2.0, "rev-vdW-DF2": 2.0, "RPBE": 2.0}, "outcome": "A negative barrier means that those single points put the top's structure under the landing's, so that they show no barrier at that structure.", "energies": {"barrier_from_below_eV": {"r²SCAN+rVV10": 0.03, "HSE06+rVV10": -0.03, "rev-vdW-DF2": -0.03, "RPBE": -0.02}, "binding_energy_eV": {"r²SCAN+rVV10": 4.67, "HSE06+rVV10": 4.01, "rev-vdW-DF2": 4.67, "RPBE": 3.82}, "top_over_the_free_atom_eV": {"r²SCAN+rVV10": -3.43, "HSE06+rVV10": -2.74, "rev-vdW-DF2": -3.4, "RPBE": -2.44}, "deepest_minimum_over_the_solid_metal_eV": {"r²SCAN+rVV10": 0.18}, "top_over_the_solid_metal_eV": {"r²SCAN+rVV10": 1.42}}, "landing_from_above": {"height_A": 1.17, "nearest_neighbours_A": {"Pt": [2.41, 2.41, 2.41]}, "guest_hirshfeld_moment_muB": 0.44, "guest_bader_charge_e": 0.38, "largest_move_of_a_sheet_atom_A": 0.06, "cell_moment_muB": {"r²SCAN+rVV10": 0.0, "HSE06+rVV10": 0.0, "rev-vdW-DF2": 0.0, "RPBE": 0.0}, "highest_filled_and_lowest_empty_level_from_the_upper_vacuum_eV": {"r²SCAN+rVV10": [-5.85, -4.41], "HSE06+rVV10": [-5.98, -4.38]}}, "landing_from_below": {"height_A": -0.09, "nearest_neighbours_A": {"Pt": [2.31, 2.32, 2.32], "Se": [2.49, 2.49, 2.49]}, "guest_hirshfeld_moment_muB": 0.29, "guest_bader_charge_e": 0.38, "largest_move_of_a_sheet_atom_A": 0.23, "cell_moment_muB": {"r²SCAN+rVV10": 0.0, "HSE06+rVV10": 0.0, "rev-vdW-DF2": 0.0, "RPBE": 0.0}, "highest_filled_and_lowest_empty_level_from_the_upper_vacuum_eV": {"r²SCAN+rVV10": [-5.54, -4.67], "HSE06+rVV10": [-5.76, -4.57]}}, "top_of_the_path": {"height_A": 0.3, "nearest_neighbours_A": {"Pt": [2.31, 2.31, 2.31]}, "guest_hirshfeld_moment_muB": 0.28, "guest_bader_charge_e": 0.36, "largest_move_of_a_sheet_atom_A": 0.2, "cell_moment_muB": {"r²SCAN+rVV10": 0.0, "HSE06+rVV10": 0.0, "rev-vdW-DF2": 0.0, "RPBE": 0.0}, "highest_filled_and_lowest_empty_level_from_the_upper_vacuum_eV": {"r²SCAN+rVV10": [-5.5, -4.67], "HSE06+rVV10": [-5.87, -4.62]}, "energy_of_bending_the_sheet_alone_eV": 0.53}, "path": {"about": "From above to below, in r²SCAN+rVV10, without the finer mesh. Energies count from the landing from above, and the images' include the smearing's entropy.", "steps": [{"minimum_eV": 0.0, "height_A": 1.17, "nearest_neighbours_A": {"Pt": [2.41, 2.41, 2.41]}}, {"hop": "climbed", "top_eV": 1.23, "images_height_A": [1.17, 1.0, 0.65, 0.3, -0.08], "images_eV": [0.0, 0.11, 0.75, 1.23, 1.17], "images_cell_moment_muB": [0.0, 0.0, 0.0, 0.0, 0.0]}, {"minimum_eV": 1.17, "height_A": -0.09, "nearest_neighbours_A": {"Pt": [2.31, 2.32, 2.32], "Se": [2.49, 2.49, 2.49]}}], "crosses_this_far_from_the_axis_A": 0.0}, "structures": {"about": "Cartesian positions in Å, from r²SCAN+rVV10, of the guest and of 24 of the sheet's atoms about its way.", "cell": [[14.737, 0.0, 0.0], [-7.368, 12.763, 0.0], [0.0, 0.0, 17.0]], "empty": ["Pt -1.81 1.04 -0.08", "Se -1.84 -1.06 -1.37", "Pt -3.67 4.24 0.03", "Se -1.80 3.12 1.31", "Se -3.71 2.14 -1.32", "Pt 1.83 -5.30 0.03", "Pt 0.00 -2.09 -0.08", "Se 1.81 -3.12 1.31", "Se 0.00 -4.29 -1.31", "Pt 1.81 1.04 -0.08", "Se 3.61 0.00 1.31", "Se 1.84 -1.06 -1.37", "Pt 0.00 4.24 -0.02", "Se 1.80 3.13 1.31", "Se 0.00 2.12 -1.37", "Pt 3.67 -2.12 -0.02", "Pt 5.50 1.06 0.03", "Pt 3.67 4.24 0.03", "Se 3.71 2.14 -1.32", "Pt -5.50 1.06 0.03", "Se -3.61 0.00 1.31", "Pt -1.83 -5.30 0.03", "Pt -3.67 -2.12 -0.02", "Se -1.81 -3.12 1.31"], "landing_from_above": ["Ni 0.00 0.00 1.11", "Pt -1.81 1.05 -0.09", "Se -1.85 -1.07 -1.39", "Pt -3.68 4.24 0.03", "Se -1.80 3.13 1.30", "Se -3.75 2.17 -1.34", "Pt 1.84 -5.30 0.03", "Pt 0.00 -2.09 -0.09", "Se 1.81 -3.12 1.31", "Se 0.00 -4.33 -1.34", "Pt 1.81 1.05 -0.09", "Se 3.61 0.00 1.30", "Se 1.85 -1.07 -1.39", "Pt 0.00 4.24 -0.02", "Se 1.80 3.13 1.30", "Se 0.00 2.13 -1.39", "Pt 3.68 -2.12 -0.02", "Pt 5.51 1.06 0.03", "Pt 3.68 4.24 0.03", "Se 3.75 2.17 -1.34", "Pt -5.51 1.06 0.03", "Se -3.61 0.00 1.30", "Pt -1.84 -5.30 0.03", "Pt -3.68 -2.12 -0.02", "Se -1.81 -3.12 1.31"], "landing_from_below": ["Ni 0.00 0.00 -0.17", "Pt -2.01 1.16 -0.13", "Se -1.86 -1.08 -1.42", "Pt -3.70 4.27 0.03", "Se -1.86 3.15 1.29", "Se -3.89 2.25 -1.40", "Pt 1.85 -5.34 0.03", "Pt 0.00 -2.32 -0.13", "Se 1.80 -3.18 1.29", "Se 0.00 -4.49 -1.40", "Pt 2.00 1.16 -0.13", "Se 3.66 0.04 1.29", "Se 1.86 -1.08 -1.42", "Pt 0.00 4.24 0.01", "Se 1.86 3.15 1.29", "Se 0.00 2.15 -1.42", "Pt 3.67 -2.12 0.01", "Pt 5.55 1.07 0.03", "Pt 3.70 4.27 0.03", "Se 3.89 2.25 -1.40", "Pt -5.55 1.07 0.03", "Se -3.65 0.03 1.29", "Pt -1.85 -5.34 0.03", "Pt -3.67 -2.12 0.01", "Se -1.80 -3.18 1.29"], "top_of_the_path": ["Ni 0.00 0.00 0.26", "Pt -1.98 1.14 -0.08", "Se -1.85 -1.07 -1.35", "Pt -3.70 4.27 0.01", "Se -1.86 3.17 1.31", "Se -3.85 2.22 -1.40", "Pt 1.85 -5.34 0.01", "Pt 0.00 -2.28 -0.08", "Se 1.82 -3.20 1.31", "Se 0.00 -4.44 -1.40", "Pt 1.98 1.14 -0.08", "Se 3.68 0.02 1.31", "Se 1.85 -1.07 -1.35", "Pt 0.00 4.25 0.01", "Se 1.86 3.17 1.31", "Se 0.00 2.14 -1.35", "Pt 3.68 -2.13 0.01", "Pt 5.55 1.07 0.01", "Pt 3.70 4.27 0.01", "Se 3.85 2.22 -1.40", "Pt -5.55 1.07 0.01", "Se -3.68 0.02 1.31", "Pt -1.85 -5.34 0.01", "Pt -3.68 -2.13 0.01", "Se -1.82 -3.20 1.31"]}, "run_times": ["relaxation with r²SCAN+rVV10 in our DFT code (3 atoms): 9 s on 8 vCPUs (AMD EPYC).", "starting structures, relaxed by the learned potential PET-MAD-S 1.6 (47 atoms): 26 s on 4 vCPUs (AMD EPYC).", "r²SCAN+rVV10 relaxations in our DFT code, with searches for lower electronic states, 21 runs (47 to 48 atoms): 102 to 1,265 s each on 16 vCPUs (AMD EPYC, Intel Xeon).", "a search for resting places and paths, by the learned potential PET-MAD-S 1.6 (48 atoms): 96 s on 8 vCPUs (AMD EPYC).", "r²SCAN+rVV10 climbing elastic band in our DFT code, with a search for lower electronic states at its top, 2 runs (48 atoms): 1,339 to 1,582 s each on 16 vCPUs (AMD EPYC).", "single points in our DFT code, with searches for lower electronic states, by r²SCAN+rVV10, rev-vdW-DF2, RPBE, 5 runs (1 to 48 atoms): 377 to 839 s each on 16 vCPUs (AMD EPYC).", "HSE06+rVV10 single point in our DFT code, started from r²SCAN+rVV10's, with searches for lower electronic states, 5 runs (1 to 48 atoms): 28 to 55 s each on one H200.", "single points in our DFT code, with searches for lower electronic states, by r²SCAN+rVV10 (47 atoms): 133 s on 16 vCPUs (AMD EPYC).", "r²SCAN+rVV10 relaxation of the solid metal in our DFT code (1 atoms): 24 s on 8 vCPUs (AMD EPYC)."]}